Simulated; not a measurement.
{"formula": "La6Ge2AsS3", "space_group": "C2/m", "property": "optical response and colour of a metal", "method": {"name": "r²SCAN+rVV10", "program": "dft", "known_error": "In our tests on 21 metals, its reflectance near 633 nm missed the measured one by 4 percentage points in the median, but by 19 to 28 in copper, TiN and AuAl₂, and in an earlier test by 38 in VN."}, "notes": ["The spectrum is that of independent particles, without local fields or spin–orbit coupling. The free electrons' damping isn't calculated, but taken as 0.1 eV. The transitions between bands are smeared by 0.1 eV, and their lifetimes, which would smooth peaks and dips, are left out.", "A reflectance is a flat surface's at normal incidence, and the colour is that of its mirror reflection in daylight. They and ε are means over polarisations. The film is free-standing and has that mean ε, and the sunlight is AM1.5G. The sphere is far smaller than the wavelength, and a value for a range is a mean over photon energy.", "r²SCAN+rVV10 misplaces the f levels of La, so the transitions from or to them are unreliable.", "The lowest plasmon is taken as the first energy at which ε₁ rises through zero with an ε₂ under 2, or under 5 if that zero is sharp. The strongest peak of energy loss can lie far higher. Over 8 eV ε₁ often grazes zero, so the plasmon can be many eV wide, and another zero could have counted. Its energy hasn't been tested against measurement."], "structure": {"cell": {"a": 18.657, "b": 4.311, "c": 8.546, "beta": 102.49}, "sites": [["La", "4i", 0.1669, 0, 0.583], ["La", "4i", 0.1671, 0, 0.0844], ["La", "4i", 0.499, 0, 0.7491], ["Ge", "4i", 0.3343, 0, 0.6687], ["As", "2a", 0, 0, 0], ["S", "2c", 0, 0, 0.5], ["S", "4i", 0.3343, 0, 0.1663]], "relaxed_in": "r²SCAN+rVV10", "starting_structure": "a calculated one from the Alexandria database"}, "values": {"unscreened_plasma_energy_of_free_electrons_eV": 2.76, "least_unscreened_plasma_energy_over_polarisations_eV": 2.67, "polarisation_of_plasmon_and_onset": "none, as they are those of the mean ε", "lowest_plasmon_eV": 11.74, "interband_onset_eV": null, "reflectance_percent": {"450 nm": 31, "550 nm": 28, "633 nm": 29, "650 nm": 30}, "permittivity_at_633_nm": {"ε1": 4.9, "ε2": 6.8}, "interband_ε2": {"0.5 eV": 2.3, "0.75 eV": 5.4, "1 eV": 9.0, "1.25 eV": 9.9, "1.5 eV": 9.4, "2 eV": 6.5, "3 eV": 7.5, "5 eV": 7.0}, "colour_CIELAB": {"L*": 60, "a*": 2, "b*": -4, "C*": 4}, "sunlight_absorbed_by_an_opaque_piece_percent": 66, "daylight_through_a_10_nm_film_percent": 52, "width_of_hyperbolic_range_eV": 0.0, "absorption_of_a_small_sphere_in_water_um2_per_um3": {"400 to 700 nm": 14, "700 to 1350 nm": 8.0}, "mean_interband_ε2_from_800_to_2500_nm": 7.6}, "ground_state": {"method": "r²SCAN+rVV10", "program": "dft", "energy_above_hull_meV_per_atom": 17, "magnetic_order": "none"}, "notes_on_the_results": {"notes": ["The free electrons' plasma energy is 2.76 eV (2.8 along b, 2.8 at 26° from c and 2.7 at 13° from a). The mean ε₁ first rises through zero at 0.68 eV, but with an ε₂ of 6.6 that is too damped to count as a plasmon. The lowest zero that is sharp, or has little loss, is the plasmon at 11.74 eV.", "Up to 8 eV, the mean ε₂ of the transitions between bands has local peaks of 10 at 1.2 eV, 7.8 at 2.9 eV, 8.0 at 6.1 eV and 7.6 at 7.2 eV. It is already over 1 at 0.3 eV, the lowest energy that is looked at, so no onset is given. A clear window, in which it stays under 1 just above the plasmon, is looked for only where the plasmon lies under 5 eV.", "Between 0.5 and 5 eV, a small sphere of it in water absorbs with its most prominent peak at 0.63 eV, where its cross-section for each volume is 11 μm² per μm³ and ε is −3.8 + 4.5i for the polarisation that absorbs most. By 5 eV that cross-section has risen further, to 41. The sphere's plasmon needs ε₁ near −3.5 and a small ε₂.", "From 6.36 eV to 6.84 eV, ε₁ is negative for one polarisation and positive for another, and that is the widest of several such stretches. But to count as hyperbolic it has to be larger in size than ε₂ in both, and no such range is 0.05 eV wide. Within that stretch it comes nearest at 6.66 eV, where ε is −0.69 + 6.0i at 50° from c and 0.68 + 5.5i at 38° from a."]}, "run_times": {"this_property": ["r²SCAN+rVV10 single point with independent-particle optics (12 atoms, 200 k-points, 100-point k-mesh for the optics, 229 bands, k·p interpolation between the k-points): 79 s on 16 vCPUs (AMD EPYC)."]}}